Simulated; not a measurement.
{"formula": "TiTaWIr", "space_group": "F-43m", "property": "Bader charges", "method": {"name": "r²SCAN, with Bader's analysis of the density", "program": "our DFT code", "known_error": "In our tests on over 100 crystals, our DFT code's and VASP's mean charges of an element differed by 0.01 e in the median, and by about 0.3 e at most, in perchlorates, where our DFT code's match a calculation with all the electrons."}, "notes": ["A Bader charge is not an oxidation state: in a salt it's usually smaller, and in an alloy it also counts how the atoms share the space.", "Our own script averages the atoms' charges, and gives any maximum of the density on a bond between two like atoms of a non-metal or metalloid to those atoms.", "Electrons between the atoms, as in an electride, count as an atom's unless the density has a maximum there.", "The values leave out spin–orbit coupling."], "structure": {"cell": {"a": 6.32}, "sites": [["Ti", "4a", 0, 0, 0], ["Ta", "4b", 0.5, 0.5, 0.5], ["W", "4c", 0.25, 0.25, 0.25], ["Ir", "4d", 0.75, 0.75, 0.75]], "relaxed_in": "r²SCAN", "starting_structure": "a calculated one from the Alexandria database"}, "values": {"mean_charges_e": {"Ti": 1.44, "Ta": 1.14, "W": -0.65, "Ir": -1.93}, "mean_basin_volumes_Å3": {"Ti": 9.1, "Ta": 13.4, "W": 18.8, "Ir": 21.8}}, "ground_state": {"method": "r²SCAN", "program": "our DFT code", "energy_above_hull_meV_per_atom": 38, "magnetic_order": "none"}, "notes_on_the_results": {"notes": ["The remaining notes are on the crystal's structure and ground state.", "Spin–orbit coupling takes the ground state's density of states at the Fermi level from 0.21 to 0.13 per eV per atom."]}, "run_times": {"this_property": ["Our DFT code, r²SCAN single point with Bader charges (4 atoms, 15×15×15 k-mesh): 18 s on 4 vCPUs (AMD EPYC)."]}}